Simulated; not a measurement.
{"formula": "Fr2NiH6", "space_group": "Fm-3m", "property": "spin–orbit splittings at the band edges", "method": {"name": "r²SCAN with spin–orbit coupling", "program": "dft", "known_error": "In our tests on 11 semiconductors with no atom heavier than tellurium, r²SCAN's split-off energies were typically 5% under the measured ones (in Carrier and Wei, arXiv:cond-mat/0403409), while its gaps are usually too narrow, and its spin splittings have had only one test against measurement (Sakano et al., arXiv:1205.3005)."}, "notes": ["The bands, and so the gap, were made self-consistent with spin–orbit coupling, with no atom moved.", "The crystal has an inversion, which with time reversal keeps every level twofold, so no band's spins are split.", "The remaining notes are on the crystal's structure and ground state.", "Nearly all the compounds of Fr from which the hull is built are copies of like elements' compounds, so a missing competing phase is likelier than usual.", "The gap in r²SCAN is typically 20 to 30% too narrow, by our tests.", "With spin–orbit coupling a gap in r²SCAN is usually too narrow, so it needn't be nearer the real one than the gap without."], "values": {"r²SCAN_gap_without_the_coupling_eV": 3.81, "r²SCAN_gap_with_the_coupling_eV": 3.68, "valence_top_at": "X", "conduction_bottom_at": "X", "valence_split_off_energy_eV": 0.094, "valence_spin_splitting_meV": 0, "valence_spin_splitting_coefficient_α_eV_Å": 0, "conduction_spin_splitting_meV": 0, "conduction_spin_splitting_coefficient_α_eV_Å": 0}, "structure": {"cell": {"a": 8.959}, "sites": [["Fr", "8c", 0.25, 0.25, 0.25], ["Ni", "4a", 0, 0, 0], ["H", "24e", 0.1674, 0, 0]], "relaxed_in": "r²SCAN", "starting_structure": "a guess, made by putting other elements into another crystal's structure, with its cell estimated from like compounds, by learned potentials and a fit to DFT's volumes"}, "ground_state": {"method": "r²SCAN", "program": "dft", "energy_above_hull_meV_per_atom": 0, "magnetic_order": "none"}, "notes_on_the_results": {"notes": ["Without the coupling, the valence edge at Γ is a threefold level. With it, the edge there is twofold, counting spins, and a fourfold level lies 94 meV lower, which is the split-off energy. The coupling has the reverse of its sign in p orbitals, so papers often give this energy a minus sign.", "Without the coupling, the conduction edge isn't a threefold level that lies clear of the other bands, so it gets no split-off energy."]}, "run_times": {"this_property": ["r²SCAN+SOC single point with band energies (9 atoms, 4×4×4 k-mesh, with a search for the band edges over many further k-points): 29 s on 16 vCPUs (Intel Xeon)."]}}